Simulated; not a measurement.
{"formula": "HfOS", "space_group": "P2_13", "property": "point defect", "of": {"defect": "interstitial S"}, "method": {"name": "DD-RSH-CAM supercell at one k-point, with the atoms held where r²SCAN left them after a search in PBEsol, and corrected for its size", "program": "VASP 6.6.1, with our DFT code for the band gap and the permittivities, and pydefect 0.10.1 for the correction", "known_error": "This sort of defect wasn't checked systematically, but donors' levels deeper than 0.1 eV were 0.4 eV from measured ones on average, and anion vacancies' 0.2 eV."}, "notes": ["Only its likeliest places were calculated, so a lower one may have been missed. Only the nearest neighbours are listed, so longer bonds may be left out.", "The remaining notes are on the crystal's structure and ground state.", "The gap in r²SCAN is typically 20 to 30% too narrow, by our tests.", "With spin–orbit coupling a gap in r²SCAN is usually too narrow, so it needn't be nearer the real one than the gap without."], "caution": "The crystal's structure or ground state is in some doubt; see the notes after the results.", "values": {"host_band_gap_eV": 4.36, "stable_charges": [2, 0, -2], "transition_levels": [{"charges": "+2/0", "above_valence_band_eV": 0.91, "below_conduction_band_eV": 3.45}, {"charges": "0/-2", "above_valence_band_eV": 3.32, "below_conduction_band_eV": 1.04}]}, "structure": {"cell": {"a": 5.681}, "sites": [["Hf", "4a", 0.32, 0.32, 0.32], ["O", "4a", 0.9048, 0.9048, 0.9048], ["S", "4a", 0.5812, 0.5812, 0.5812]], "relaxed_in": "r²SCAN", "starting_structure": "a calculated one from the Materials Project"}, "ground_state": {"method": "r²SCAN", "program": "our DFT code", "energy_above_hull_meV_per_atom": 0, "magnetic_order": "none"}, "notes_on_the_results": {"notes": ["Charges from +2 to −2 were calculated, in a supercell of 48 atoms whose images lie 9.8 Å apart. There, at one mean-value k-point, away from Γ, VASP relaxed 22 defect structures with PBEsol, and then, with r²SCAN, the best at each charge that the defect held. A relaxation stops, often at its first step in the second functional, once it is predicted to gain under 4 meV more in the first or 8 meV in the second, and that gain is counted. One that runs out of steps may have up to 50 meV left. The size correction (after Kumagai and Oba) uses a static permittivity of 15.4.", "VASP then ran DD-RSH-CAM on six of the defect's structures and on the perfect cell, with the atoms held. Those are the states that were stable in r²SCAN or might become so, and the hybrid hasn't tested any other charge. The valence-band top is the perfect cell's highest level, moved by r²SCAN's step from its k-point to the true top, and the gap of 4.4 eV is DD-RSH-CAM's by our DFT code. These values leave out spin–orbit coupling, which narrows the ground state's gap by 0.11 eV. DD-RSH-CAM's share of exact exchange falls from 100% at short range to 15% at long range, which is the inverse of the crystal's electronic permittivity, and is half way between at 0.3 Å. Where a band edge is made of d levels whose shell isn't full, DD-RSH-CAM's gap can be far too wide: by 1 to 3 eV in the monoxides from MnO to NiO (Liu et al., 2020, J. Phys.: Condens. Matter 32, 015502). In our tests it is 0.7 eV too wide in TiO₂, whose shell is empty, and in LiCoO₂, whose cobalt has no moment, it is 6.5 eV where HSE06 gives 4.2.", "As the Fermi level rises through the gap, the defect's charge goes from +2 to 0, then −2. (+2/0) lies 0.91 eV above the valence-band top and 3.45 eV below the conduction-band bottom. It takes more than one electron at once (negative U), and there the charge +1 lies 0.25 eV higher. (0/−2) lies 3.32 eV above the valence-band top and 1.04 eV below the conduction-band bottom. It takes more than one electron at once (negative U), and there the charge −1 lies 0.83 eV higher.", "Counting from the valence-band top, the study from r²SCAN's energies, in HSE06's gap of 4.0 eV, has (+2/0) at 0.68 eV; (0/−2) at 3.04 eV. That puts (+2/0) 3.33 eV and (0/−2) 0.97 eV below HSE06's conduction-band bottom.", "At a charge of −2, it has 1 O at 2.33 Å, 4 Hf at 2.48 to 2.56 Å and 3 S at 2.60 Å, and one O atom has moved 0.9 Å away from it. At a charge of 0, it has 1 S at 1.99 Å, and one S atom has moved 0.7 Å away from it. At a charge of +2, it has 2 S at 1.96 to 2.12 Å and 1 O at 2.28 Å.", "The remaining notes are on the crystal's structure and ground state.", "Learned potentials relaxed some other structures of this formula and put them higher, and DFT didn't calculate them, so one may still be lower."]}, "run_times": {"this_property": ["Our DFT code, r²SCAN DFPT permittivity and Born charges with their ground state (12 atoms, 54 k-points, further k-points of its own for the field's response): 22 s on 4 vCPUs (AMD EPYC).", "Our DFT code, RPA@r²SCAN dielectric matrix at one q-point with its ground state (12 atoms, 4 k-points, 765 empty bands, 150 eV screening cutoff): 10 s on 16 vCPUs (AMD EPYC).", "Our DFT code, DD-RSH-CAM single point (12 atoms, 32 k-points): 20 s on 16 vCPUs (AMD EPYC).", "Our DFT code, DD-RSH-CAM's screened stand-in single point with band energies (12 atoms, 32 k-points, bands at 2 k-points): 40 s on 16 vCPUs (AMD EPYC).", "Our DFT code, r²SCAN single point (12 atoms, 54 k-points): 14 s on 4 vCPUs (Intel Xeon).", "Our DFT code, HSE06 single point with band energies (12 atoms, 32 k-points, bands at 2 k-points): 25 s on 16 vCPUs (AMD EPYC).", "Our DFT code, r²SCAN single point with band energies (12 atoms, 5×5×5 k-mesh, bands at 4 k-points): 9 s on 4 vCPUs (AMD EPYC).", "Our DFT code, r²SCAN DFPT Γ-point phonons, permittivity and Born charges with their ground state (12 atoms, 54 k-points, further k-points of its own for the field's response): 19 s on 16 vCPUs (AMD EPYC).", "pydefect, finite-size charge corrections, 29 runs: 2 to 4 s each on 4 vCPUs, summing to 86 s.", "Its runs, timed or not, include those on the perfect crystal, and the semilocal search for the defect's structures."]}}